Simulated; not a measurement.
{"material": "amorphous Ge₂₁In₅Se₇₄", "family": "selector and phase-change alloys", "design": {"base": "Se", "second": "Ge", "second_percent": 21, "third": "In", "third_percent": 5, "fourth": null, "fourth_percent": 0}, "nominal_atomic_percent": {"Ge": 21.0, "In": 5.0, "Se": 74.0}, "method": "One cell of this glass, which learned potentials quenched from the melt and DFT then relaxed. One cell's values scatter about the glass's. The melts were cooled under a load, which was chosen to bring six trial glasses near their measured densities. So fast a quench leaves more disorder than a real glass has, and the composition may really crystallise or unmix. VASP then calculated the cells in r²SCAN+rVV10 at one k-point, without spin. A cell counts as relaxed if no force is over 0.15 eV/Å. A learned potential proposes how the ions follow a strain or a field, and directions in which it slides are pinned. That can leave one cell's modulus a fifth too high. The moduli are Voigt's averages, an upper bound. Neighbours are counted within 0.4 Å of the sum of their covalent radii but not across four-membered rings, and their means are over the atoms. The mean bond length averages each kind of bond's median. The formation energy is from the elements' crystals and molecules, whose runs had their own cutoff and k-meshes, with no correction. The electrons' responses are plain r²SCAN's. The spectrum is of independent electrons on a finer mesh, with the empty bands raised by HSE06's shift. Tauc's line is fitted where α is 100,000 to 400,000 per cm. The index is at 1550 nm, from that spectrum alone. The index leaves out the defects' absorption, below the Tauc gap or under 0.25 eV in r²SCAN. A nearly gapless cell's index can be a fifth from the others'.", "check_against_measurements": {"summary": "Against measurements on chalcogenide films and glasses, this method's mean error, and its root-mean-square error in a change, were: density 3% low and 4% (32 cases, and 1 with no value); Young's modulus 14% low and 20% (32 cases); index 7% high and 11% (18 cases); dielectric constant κ 4% high and 24% (8 cases, and 2 with no value); Tauc gap 22% low and 29% (27 cases). Over amorphous materials of all sorts, they were 1% high and 2% for 50 bond lengths, and 1% high and 13% for 53 coordination numbers. Between like materials the Tauc gap did no better than predicting no change. There were too few cases to judge dielectric constant κ. No formation energy or thermal conductivity was compared.", "properties": {"density": {"bar": "met", "least_change_taken_as_resolved": "10%"}, "Young's modulus": {"bar": "missed, with an error in a change of 20%, against a bar of 13% and 44% for predicting no change", "least_change_taken_as_resolved": "22%"}, "refractive index": {"bar": "missed, with an error in a change of 11%, against a bar of 3.5% and 22% for predicting no change", "least_change_taken_as_resolved": "13%"}, "mean bond length": {"bar": "missed, with an error in a change of 2.7% among films, against a bar of 2% and 22% for predicting no change", "least_change_taken_as_resolved": "4%"}, "mean coordination number": {"bar": "missed, with an error in a change of 13% (15% among films), against a bar of 10% and 69% for predicting no change", "least_change_taken_as_resolved": "17%"}}, "failed": {"Tauc gap, between like materials": "an error in a change of 29%, against a bar of 9% and 24% for predicting no change"}}, "atoms_in_the_cell": {"Ge": 21, "In": 4, "Se": 73}, "density_g_per_cm3": 4.227, "youngs_modulus_gpa": 14.263, "mean_coordination": 2.531, "mean_bond_length_angstrom": 2.402, "formation_energy_ev_per_atom": -0.166, "bulk_modulus_gpa": 11.272, "shear_modulus_gpa": 5.532, "failures": [], "structure_from_the_learned_potential": {"cubic_cell_side_angstrom": 14.481, "positions_angstrom": {"Ge": [[11.079, 0.01, 12.989], [4.551, 6.173, 5.782], [3.601, 8.971, 3.81], [12.958, 2.339, 10.855], [13.281, 7.512, 9.121], [8.052, 2.617, 7.116], [6.75, 9.783, 12.657], [2.517, 0.093, 7.977], [14.009, 3.917, 3.203], [14.034, 14.464, 8.1], [11.432, 1.67, 1.972], [8.74, 6.97, 14.37], [5.235, 7.965, 10.074], [4.933, 9.605, 7.007], [11.757, 8.743, 6.216], [13.583, 11.953, 1.995], [10.915, 10.661, 3.952], [2.614, 3.79, 1.438], [10.781, 5.098, 1.897], [5.515, 0.525, 7.881], [11.494, 11.63, 10.704]], "In": [[4.118, 1.479, 13.071], [6.168, 11.732, 4.311], [5.905, 4.273, 13.804], [14.432, 10.644, 13.272]], "Se": [[13.278, 0.438, 12.231], [4.619, 5.756, 9.368], [10.143, 10.483, 6.197], [10.21, 12.304, 12.591], [10.502, 0.72, 5.38], [6.705, 11.134, 6.801], [13.563, 1.574, 3.008], [4.048, 13.663, 11.876], [6.146, 11.597, 14.083], [14.318, 13.755, 0.64], [8.896, 9.11, 13.413], [0.563, 5.045, 1.408], [12.255, 12.648, 3.838], [4.352, 5.337, 1.057], [7.639, 7.013, 1.992], [10.858, 3.359, 11.346], [7.764, 4.685, 6.016], [12.547, 5.609, 7.866], [12.24, 8.694, 3.879], [3.818, 9.578, 9.11], [2.984, 10.151, 5.743], [9.572, 1.462, 11.836], [4.902, 3.4, 11.624], [9.186, 10.774, 2.337], [5.1, 8.079, 12.47], [2.807, 2.911, 3.738], [0.943, 0.062, 6.194], [11.356, 3.379, 0.392], [5.646, 4.192, 5.08], [2.113, 1.903, 0.124], [1.09, 3.97, 4.988], [8.135, 5.246, 12.934], [4.204, 13.454, 4.406], [3.042, 6.702, 4.033], [7.099, 10.723, 10.512], [6.211, 7.768, 6.221], [11.685, 8.025, 10.831], [4.157, 14.033, 2.158], [6.346, 1.677, 0.23], [3.094, 6.18, 7.649], [1.136, 13.868, 9.766], [10.841, 13.412, 9.271], [10.663, 6.822, 7.142], [1.615, 9.278, 2.316], [9.601, 1.826, 3.512], [12.695, 10.248, 0.701], [8.285, 12.756, 3.207], [1.363, 8.432, 13.288], [7.481, 8.566, 9.612], [13.383, 2.219, 8.505], [8.474, 4.891, 2.547], [13.789, 11.281, 10.851], [2.939, 9.278, 0.287], [7.246, 2.847, 9.34], [1.132, 11.389, 3.197], [5.427, 1.561, 2.378], [12.275, 13.004, 7.476], [0.815, 6.991, 10.262], [6.816, 0.943, 5.949], [1.567, 12.515, 14.158], [10.507, 9.684, 9.732], [0.905, 4.708, 9.728], [11.06, 6.958, 0.494], [10.403, 2.263, 7.125], [7.095, 0.53, 9.653], [5.49, 9.733, 2.702], [4.275, 13.02, 7.689], [10.885, 14.136, 0.845], [13.691, 9.194, 7.512], [3.762, 2.091, 8.208], [0.285, 3.631, 11.713], [12.085, 5.106, 3.891], [6.286, 13.189, 12.351]]}}, "structure_relaxed_by_dft": {"cubic_cell_side_angstrom": 14.493, "positions_angstrom": {"Ge": [[11.05, 0.073, 12.981], [4.578, 6.161, 5.805], [3.576, 8.985, 3.854], [12.966, 2.385, 10.844], [13.253, 7.511, 9.148], [8.128, 2.636, 7.181], [6.737, 9.803, 12.68], [2.53, 0.1, 7.973], [14.018, 3.882, 3.158], [14.036, 14.475, 8.128], [11.451, 1.673, 1.96], [8.726, 6.978, 14.339], [5.252, 7.98, 10.114], [4.919, 9.608, 7.036], [11.769, 8.721, 6.204], [13.572, 11.936, 2.026], [10.885, 10.656, 3.945], [2.643, 3.671, 1.449], [10.807, 5.093, 1.859], [5.54, 0.564, 7.912], [11.45, 11.717, 10.698]], "In": [[4.135, 1.408, 12.994], [6.16, 11.738, 4.314], [5.929, 4.282, 13.827], [14.401, 10.634, 13.272]], "Se": [[13.249, 0.46, 12.191], [4.697, 5.761, 9.367], [10.144, 10.467, 6.2], [10.177, 12.372, 12.602], [10.502, 0.777, 5.376], [6.707, 11.133, 6.806], [13.574, 1.532, 3.031], [4.068, 13.59, 11.831], [6.151, 11.619, 14.127], [14.219, 13.743, 0.593], [8.885, 9.15, 13.442], [0.614, 4.939, 1.348], [12.228, 12.652, 3.849], [4.442, 5.188, 1.231], [7.617, 6.925, 1.954], [10.87, 3.417, 11.329], [7.847, 4.653, 5.956], [12.542, 5.58, 7.927], [12.253, 8.708, 3.867], [3.792, 9.547, 9.133], [2.975, 10.201, 5.767], [9.554, 1.551, 11.851], [4.736, 3.497, 11.693], [9.176, 10.796, 2.306], [5.092, 8.072, 12.514], [2.666, 2.631, 3.713], [0.94, 0.08, 6.206], [11.437, 3.382, 0.358], [5.715, 4.215, 5.059], [2.221, 1.71, 0.207], [1.136, 3.89, 4.94], [8.121, 5.271, 12.869], [4.213, 13.566, 4.479], [3.008, 6.701, 4.09], [7.062, 10.774, 10.539], [6.21, 7.791, 6.214], [11.612, 8.071, 10.801], [4.046, 14.269, 2.269], [6.458, 1.597, 0.107], [3.126, 6.145, 7.684], [1.164, 13.856, 9.768], [10.807, 13.486, 9.238], [10.681, 6.786, 7.116], [1.575, 9.312, 2.368], [9.613, 1.87, 3.477], [12.715, 10.205, 0.74], [8.247, 12.781, 3.172], [1.34, 8.421, 13.341], [7.489, 8.6, 9.647], [13.511, 2.257, 8.521], [8.491, 4.802, 2.462], [13.75, 11.329, 10.859], [2.896, 9.283, 0.338], [7.231, 2.94, 9.365], [1.187, 11.497, 3.134], [5.784, 1.387, 2.324], [12.279, 13.026, 7.48], [0.775, 7.056, 10.327], [6.987, 0.883, 6.055], [1.483, 12.648, 14.032], [10.488, 9.775, 9.7], [1.015, 4.765, 9.896], [11.045, 6.969, 0.471], [10.488, 2.348, 7.1], [7.041, 0.633, 9.755], [5.472, 9.713, 2.737], [4.301, 13.05, 7.7], [10.908, 14.151, 0.839], [13.706, 9.147, 7.493], [3.76, 2.126, 8.122], [0.213, 3.7, 11.822], [12.122, 5.101, 3.866], [6.327, 13.174, 12.368]]}}, "run_times": ["melt and quench on a learned NEP in LAMMPS, and an anneal on PET-MAD-S 1.6, 6 runs (98 to 102 atoms): 966 to 1,150 s each on 4 vCPUs (AMD EPYC).", "r²SCAN+rVV10 relaxation in VASP, 6 runs (98 to 102 atoms): 668 to 2,832 s each on 16 vCPUs (AMD EPYC).", "r²SCAN response to a field in VASP, with no result, 3 runs: 81 to 267 s each on 16 vCPUs (AMD EPYC, Intel Xeon).", "r²SCAN+rVV10 elastic constants in VASP, 6 runs (98 to 102 atoms): 741 to 2,376 s each on 16 vCPUs (AMD EPYC, Intel Xeon).", "HSE06 levels in VASP, 4 runs (98 to 102 atoms): 224 to 280 s each on 16 vCPUs (AMD EPYC).", "r²SCAN optical spectrum in VASP, 4 runs (98 to 102 atoms): 642 to 1,061 s each on 16 vCPUs (AMD EPYC).", "r²SCAN response to a field in VASP (98 atoms): 1,925 s on 16 vCPUs (AMD EPYC).", "r²SCAN+rVV10 force constants in VASP (98 atoms): 491 s on 16 vCPUs (AMD EPYC)."]}